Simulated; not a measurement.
{"formula": "MgVCu4Al2", "space_group": "P4/mmm", "property": "relaxed structure and formation energy", "method": {"name": "r²SCAN", "program": "dft", "known_error": "On magnetic metals in our tests, it missed measured formation enthalpies by 0.08 eV per atom and volumes by 2% on average. Its competing phases and elements may have used any of our builds. Put on one zero, their energies agreed within 0.13 meV per atom in nine of ten, but about one magnetic run in fifty ended in another state."}, "notes": ["A learned potential took the relaxation's first steps, and DFT finished it. No distortion of lower symmetry was looked for, except any that an order of spins or orbitals brings, so the crystal may be unstable against one.", "The hull is built from a list of measured and predicted phases of these elements, in the same method. Most of those were relaxed by a learned potential and then loosely by DFT, which in a few left the potential's cell as it was.", "In our tests the cohesive energies of 22 transition metals missed by 0.4 eV per atom on average, and a compound carries its elements' errors in proportion.", "The states at the Fermi level are averaged over about 0.1 eV.", "A label such as Al1 counts that element's sites, in the structure's order.", "Our list of phases has no other structure of this formula, so none was compared.", "r²SCAN can give a metal moments that are too large, or that the real one lacks, and can choose the wrong order."], "values": {"formation_energy_eV_per_atom": -0.155, "energy_above_hull_meV_per_atom": 85, "cohesive_energy_eV_per_atom": 3.8, "band_gap_eV": 0.0, "states_at_fermi_level_per_eV_per_atom": 0.3, "unenhanced_sommerfeld_coefficient_mJ_per_K2_per_mol_of_atoms": 0.7, "density_g_per_cm3": 5.96, "volume_Å3_per_atom": 13.35, "magnetic_order": "antiferromagnetic", "kind_of_order_is_decided_in_this_method": true, "net_moment_μB_per_formula_unit": 0.0, "dimensions_of_bonding": 3, "is_polar": false, "nearest_neighbours_Å": {"Cu–Al": 2.57, "V–Cu": 2.57, "Mg–Cu": 2.61}, "neighbours": {"Mg": "8 Cu at 2.61 Å and 4 Al at 2.95 Å", "V": "8 Cu at 2.57 Å and 4 Al at 2.95 Å", "Cu": "2 V at 2.57 Å, 4 Al (2 at 2.57 and 2 at 2.61 Å), 2 Mg at 2.61 Å and 5 Cu (4 at 2.95 and 1 at 2.99 Å)", "Al1": "8 Cu at 2.57 Å and 4 V at 2.95 Å", "Al2": "8 Cu at 2.61 Å and 4 Mg at 2.95 Å"}, "lowest_mixture_of_other_formulas": [{"formula": "Cu9Al4", "space_group": "P-43m", "share_of_atoms": 0.443, "formation_energy_eV_per_atom": -0.23, "structure_is_from": "the Materials Project"}, {"formula": "Mg2Cu3Al", "space_group": "P6_3/mmc", "share_of_atoms": 0.375, "formation_energy_eV_per_atom": -0.232, "structure_is_from": "Alexandria"}, {"formula": "V3Al", "space_group": "Fm-3m", "share_of_atoms": 0.159, "formation_energy_eV_per_atom": -0.278, "structure_is_from": "our own calculations"}, {"formula": "VCuAl2", "space_group": "P4/mmm", "share_of_atoms": 0.023, "formation_energy_eV_per_atom": -0.308, "structure_is_from": "Alexandria"}], "energy_above_that_mixture_meV_per_atom": 85}, "structure": {"cell": {"a": 4.176, "c": 6.125}, "sites": [["Mg", "1a", 0, 0, 0], ["V", "1d", 0.5, 0.5, 0.5], ["Cu", "4i", 0, 0.5, 0.2561], ["Al", "1b", 0, 0, 0.5], ["Al", "1c", 0.5, 0.5, 0]], "relaxed_in": "r²SCAN", "before_relaxation": {"source": "a calculated one from the Open Quantum Materials Database", "space_group": "P4/mmm", "cell": {"a": 4.162, "c": 6.164}, "sites": [["Mg", "1a", 0, 0, 0], ["V", "1d", 0.5, 0.5, 0.5], ["Cu", "4i", 0, 0.5, 0.2586], ["Al", "1b", 0, 0, 0.5], ["Al", "1c", 0.5, 0.5, 0]]}}, "notes_on_the_results": {"notes": ["The formation energy is relative to hcp Mg, bcc V, fcc Cu and fcc Al.", "Its electrons could fill whole bands, but these overlap the next by at least 1.04 eV."]}, "run_times": {"relaxation_and_ground_state": ["The learned potential PET-OMat, first guess at the structure, which DFT may not use (8 atoms): 12 s on 4 vCPUs (AMD EPYC).", "r²SCAN single point, 11 runs: from 6 s (8 atoms, 294 k-points, light settings) to 28 s (16 atoms, 144 k-points, spin-polarised, light settings) on 4 vCPUs, summing to 2.9 min.", "r²SCAN single point, 4 runs (16 atoms, spin-polarised): from 9 s (144 k-points, light settings) to 33 s (400 k-points) on 16 vCPUs, summing to 69 s.", "r²SCAN relaxation, 3 runs (spin-polarised): from 9 s (8 atoms, 384 k-points, 5 steps) to 22 s (16 atoms, 200 k-points, 6 steps) on 16 vCPUs (AMD EPYC), summing to 41 s.", "r²SCAN single point with band energies (16 atoms, 400 k-points, bands at 197 k-points, spin-polarised): 46 s on 16 vCPUs (AMD EPYC).", "Together these used 54 vCPU-minutes."]}}